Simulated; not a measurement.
{"formula": "CsPuCl6", "space_group": "P-31c", "property": "magnetic ground state among collinear orders", "method": {"name": "r²SCAN+rVV10", "program": "dft", "known_error": "On compounds of Ce, Yb and the actinides in our tests, it told rightly whether a magnet has a net moment or is an antiferromagnet in 29 of 41, and gave moments to 30 of 43 that have no magnetic order."}, "notes": ["The moments are spins alone, and a site's is that within a sphere whose radius is about 0.4 of its atom's shortest bond.", "The values with spin–orbit coupling rest on a further run, with no atom moved and the spins started along c. All the others leave it out. A small change in an actinide's spin doesn't show that the coupling matters little.", "A partly filled 5f shell has several states in r²SCAN, and a calculation can end in one that is up to 0.1 eV per atom above the lowest, with another gap and another ranking of the magnetic orders.", "The moments on plutonium are the spins alone, without the orbital moment, which opposes the spin and is usually as large or larger. The real moments on plutonium, and their order, may be quite different, or they may vanish.", "r²SCAN puts the filled 5f levels of plutonium too high and the empty ones too low, so the real gap may be much wider than r²SCAN's, as it was by 1.5 to 2 eV in our tests of three dioxides."], "caution": "Some of these results are doubtful; see the notes after them.", "structure": {"cell": {"a": 6.956, "c": 12.72}, "sites": [["Cs", "2c", "1/3", "2/3", 0.25], ["Pu", "2b", 0, 0, 0], ["Cl", "12i", 0.1148, 0.3352, 0.6132]], "relaxed_in": "r²SCAN+rVV10", "starting_structure": "a calculated one from the Alexandria database"}, "values": {"magnetic_order": "antiferromagnetic", "kind_of_order_is_decided_in_this_method": true, "net_moment_μB_per_formula_unit": 0.0, "site_moments_μB": {"Pu": [3.15, -3.15], "Cl": [0.05, -0.05]}, "with_spin_orbit": {"sizes_of_spin_moments_μB": {"Pu": 2.94}}, "without_it_on_the_same_k_points": {"sizes_of_spin_moments_μB": {"Pu": 3.15}}, "list_of_orders": [{"order": "the ground state's order (spins opposed in all of the Pu–Pu pairs at 6.36 Å and 2/3 at 6.96 Å)", "energy_meV_per_magnetic_atom": -397}, {"order": "spins opposed in half of the Pu–Pu pairs at 6.36 Å and 2/3 at 6.96 Å", "energy_meV_per_magnetic_atom": -396}, {"order": "spins opposed in all of the Pu–Pu pairs at 6.36 Å and none at 6.96 Å", "energy_meV_per_magnetic_atom": -396}, {"order": "spins opposed in none of the Pu–Pu pairs at 6.36 Å and 2/3 at 6.96 Å", "energy_meV_per_magnetic_atom": -395}, {"order": "parallel spins", "energy_meV_per_magnetic_atom": 0}]}, "ground_state": {"method": "r²SCAN+rVV10", "program": "dft", "energy_above_hull_meV_per_atom": 64}, "notes_on_the_results": {"notes": ["By their coarse meshes of k-points, the list's energies can be several meV off.", "Spins are opposed in all of the Pu–Pu pairs at 6.36 Å and in 2/3 at 6.96 Å. The spins form alternating (102) layers, 4.4 Å apart. With its spins parallel, the net moment is 3.00 μB per formula unit, which counts the spin outside the spheres too.", "This is the lowest state found from six collinear starts. The list's distances and energies, per Pu, are from rougher runs with fewer k-points, on the structure relaxed from parallel spins. With the full k-points, and relaxed only where that promised a gain, this state lies 1.9 meV per Pu below parallel spins. Relaxing this order promised next to no gain, so its structure is the one to which the parallel start relaxed. The list leaves out further states, from +12.0 up.", "The list's differences are far larger than the final runs', so its states probably have other fillings of the orbitals, and those differences aren't couplings of the spins."]}}